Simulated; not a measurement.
{"formula": "ZrSnS3", "space_group": "Pnma", "property": "the phonon spectrum, its stability, and the vibrational entropy and zero-point energy", "method": {"name": "harmonic phonons, starting from the crystal as relaxed in r²SCAN+rVV10", "program": "dft", "settings": {"functional": "PBEsol"}, "run_in": "PBEsol", "as_run": ["The crystal was first relaxed again in that method, from 23.98 to 23.11 Å³ per atom. That method has no dispersion forces, so the low modes that move whole layers, chains or molecules are unsure.", "The LO–TO splitting is from Born charges and ε∞ found by perturbation theory with PBEsol."], "by_quantity": ["standard entropy: PBEsol, harmonic, at 298 K, on the crystal relaxed again in that", "heat capacity: PBEsol, harmonic, at constant volume, at 298 K, on the crystal relaxed again in that", "highest phonon at Γ without LO–TO splitting: PBEsol, harmonic, on the crystal relaxed again in that"], "in_general": "Force constants come from frozen waves, after relaxing the crystal again if the functional is another, and the LO–TO splitting from Born charges. Anharmonicity is left out, so a structure that heat keeps stable can have imaginary modes. Soft modes depend strongly on the cell, and therefore on the functional. Nine in ten simple crystals' entropies lie within 6% of measured ones (76 tests; CRC Handbook; Robie and Hemingway, 1995). The DFT code gives the forces and Born charges. Our own scripts find the force constants and frequencies at the calculated wavevectors. phonopy interpolates between them, and the scripts sum over its modes."}, "notes": ["Dispersion: every mode's frequency in cm⁻¹ along three lines from Γ, in the reciprocal axes of the conventional cell, up to the wave that doubles the primitive cell. A point with * is interpolated. At ζ = 0 the modes have the field of a long wave along that line. On a superlattice under 10 Å across, a low mode with * can be off by half or more, as one was in HfVGe."], "caution": "Some of these results are doubtful; see the notes after them.", "values": {"has_no_imaginary_phonon_by_PBEsol": true, "lowest_optical_phonon_at_Γ_(negative_if_imaginary)_by_PBEsol_in_cm⁻¹": 28, "highest_phonon_at_Γ_without_the_LO_shift_by_PBEsol_in_cm⁻¹": 331, "lowest_phonon_among_the_waves_that_double_the_cell_(negative_if_imaginary)_by_PBEsol_in_cm⁻¹": 20, "most_imaginary_phonon_(negative_or_0_if_there_is_none)_by_PBEsol_in_cm⁻¹": 0, "top_of_the_phonon_spectrum_by_PBEsol_in_cm⁻¹": 332, "mean_phonon_frequency_by_PBEsol_in_cm⁻¹": 187, "ratio_of_the_lowest_phonon_gap's_upper_edge_to_its_lower_(1_if_there_is_no_gap)_by_PBEsol": 1, "zero-point_energy_by_PBEsol_in_meV_per_atom": 34.7, "vibrational_entropy_at_298_K_by_PBEsol_in_J/(K·mol_of_atoms)": 33.3, "harmonic_heat_capacity_at_298_K_by_PBEsol_in_J/(K·mol_of_atoms)": 23.0}, "structure": {"cell": {"a": 9.303, "b": 3.728, "c": 13.83}, "sites": [["Zr", "4c", 0.1622, 0.25, 0.0484], ["Sn", "4c", 0.0445, 0.25, 0.6715], ["S", "4c", 0.0113, 0.25, 0.8921], ["S", "4c", 0.1702, 0.25, 0.4928], ["S", "4c", 0.2719, 0.25, 0.2167]], "relaxed_in": "r²SCAN+rVV10", "starting_structure": "a measured one from the Crystallography Open Database"}, "notes_on_the_results": {"notes": ["Harmonic phonons with PBEsol, by frozen waves at 8 distinct wavevectors, interpolated by phonopy from a superlattice that is at least 7 Å across. The crystal was first relaxed again in that method, from 23.98 to 23.11 Å³ per atom. That method has no dispersion forces, so the low modes that move whole layers, chains or molecules are unsure. The LO–TO splitting is from Born charges and ε∞ found by perturbation theory with PBEsol.", "Structure in PBEsol: {\"group\": \"Pnma\", \"cell\": {\"a\": 9.196, \"b\": 3.692, \"c\": 13.612}, \"sites\": [[\"Zr\", \"4c\", 0.1631, 0.25, 0.0465], [\"Sn\", \"4c\", 0.0405, 0.25, 0.6699], [\"S\", \"4c\", 0.0088, 0.25, 0.8903], [\"S\", \"4c\", 0.1677, 0.25, 0.4884], [\"S\", \"4c\", 0.2718, 0.25, 0.2169]]} Neighbours: Zr has 6 S at 2.53 to 2.58 Å [ZrS₆ octahedron, angles 86 to 95°]. Sn has 4 S (2 at 2.61, 1 at 2.73 and 1 at 3.01 Å) [SnS₄, all to one side, with angles of 80, 86, 90 and 160°; 2 more S at 3.42 Å]. S1 has 3 Zr (1 at 2.56 and 2 at 2.58 Å) and 1 Sn at 3.01 Å. S2 has 2 Zr at 2.54 Å and 1 Sn at 2.73 Å. S3 has 1 Zr at 2.53 Å and 2 Sn at 2.61 Å. The shortest Zr–Zr distance is 3.69 Å, Sn–Sn 3.69 Å and Zr–Sn 3.70 Å.", "Stability: no mode is imaginary at the wavevectors that were calculated, and the interpolation finds none between them, though it can miss a weak instability to a uniform strain.", "At Γ the optical modes are at 28, 30, 41, 44, 49, 50, 52, 60, 63, 66, 67, 69, 73, 75, 81, 82, 82, 114, 116, 155, 156, 172, 173, 179, 183, 189, 190, 193, 202, 217, 218, 219, 221, 233, 234, 236, 237, 246, 247, 247, 254, 258, 259, 265, 279, 282, 287, 287, 297, 303, 307, 311, 316, 316, 319, 327 and 331 cm⁻¹. That is without the field of a longitudinal wave, which raises no mode above the highest. No mode elsewhere is higher.", "On the zone's boundary, where a wave doubles the cell, the lowest mode at each point is 20 cm⁻¹ at q = (0, 0, 1/2), 29 cm⁻¹ at q = (1/2, 0, 0), 31 cm⁻¹ at q = (1/2, 0, 1/2), 47 cm⁻¹ at q = (0, 1/2, 1/2), 47 cm⁻¹ at q = (0, 1/2, 0), 48 cm⁻¹ at q = (1/2, 1/2, 0) and 48 cm⁻¹ at q = (1/2, 1/2, 1/2). The softest has 41% of its kinetic energy on Sn, 30% on S and 29% on Zr, and moves the atoms mostly along b. Here q is in the reciprocal axes of the conventional cell.", "The spectrum has no gap wider than 6 cm⁻¹.", "The mean frequency is 187 cm⁻¹. By element it is 151 for Zr, 84 for Sn and 232 for S. At 298 K the root-mean-square displacement along one axis, averaged over all directions, is 0.106 Å for Zr, 0.157 Å for Sn and 0.115 Å for S. The displacements are rough, since they rest on long waves that slide layers, chains or molecules past one another.", "The zero-point energy is 34.7 meV per atom, and the vibrational free energy, with it, is −19 meV per atom at 298 K, −152 at 600 K and −388 at 1000 K. At 298 K the entropy is 33.3 and the heat capacity at constant volume 23.0 J/(K·mol of atoms), which is 92% of 3R. These leave out anharmonicity and thermal expansion.", "Along (ζ, 0, 0), ζ = 0: 0 (×3), 28, 30, 41, 44, 49, 50, 52, 60, 63, 66, 67, 69, 73, 78, 81, 82, 82, 116, 116, 155, 156, 172, 173, 181, 183, 189, 190, 193, 202, 217, 218, 219, 221, 234, 236, 237, 246, 247, 247, 254, 258, 259, 261, 269, 279, 287, 287, 297, 303, 307, 311, 316 (×2), 319, 320, 327, 331; ζ = 1/4*: 16, 22, 26, 30, 34, 40, 47, 49, 49, 50, 59, 62, 68, 69, 69, 70, 77, 80, 81, 81, 116, 118, 152, 153, 174, 174, 184, 185, 188, 189, 192, 198, 217, 219, 219, 221, 237, 238, 238, 245, 246, 246, 256, 257, 260, 264, 269, 278, 286, 288, 292, 303, 308, 314, 315, 317, 319, 321, 326, 329; ζ = 1/2: 29 (×2), 38 (×2), 38 (×2), 46 (×2), 49 (×2), 60 (×2), 67 (×2), 69 (×2), 79 (×2), 79 (×2), 117 (×2), 149 (×2), 175 (×2), 186 (×2), 188 (×2), 190 (×2), 218 (×2), 220 (×2), 240 (×2), 242 (×2), 244 (×2), 256 (×2), 266 (×2), 272 (×2), 290 (×2), 293 (×2), 311 (×2), 318 (×2), 322 (×2), 324 (×2).", "Along (0, ζ, 0), ζ = 0: 0 (×3), 28, 30, 41, 44, 49, 50, 52, 60, 63, 66, 67, 69, 73, 75, 81, 82, 82, 114, 116, 155, 156, 173, 179, 183, 189, 190, 193, 202, 216, 218, 219, 221, 233, 233, 234, 237, 246, 247, 247, 254, 258, 259, 265, 279, 282, 287, 287, 297, 303, 305, 307, 311, 316, 316, 319, 327, 331; ζ = 1/4*: 28 (×2), 31, 37, 43, 49, 55, 56, 73, 75, 76, 79, 83, 87, 93, 94, 106, 108, 138, 139, 149, 153, 156, 158, 170, 177, 186, 191, 211, 215, 222, 225, 226, 226, 228, 229, 243, 244, 246, 247, 248, 249, 253, 257, 264, 265, 267, 278, 286, 286, 289, 291, 296, 300, 301, 307, 307, 312, 313, 314; ζ = 1/2: 47 (×2), 50 (×2), 67 (×2), 72 (×2), 76 (×2), 78 (×2), 84 (×2), 88 (×2), 121 (×2), 123 (×2), 172 (×2), 173 (×2), 182 (×2), 183 (×2), 207 (×2), 221 (×2), 234 (×2), 239 (×2), 242 (×2), 242 (×2), 252 (×2), 257 (×2), 266 (×2), 270 (×2), 280 (×2), 280 (×2), 298 (×2), 304 (×2), 317 (×2), 319 (×2).", "Along (0, 0, ζ), ζ = 0: 0 (×3), 29, 30, 41, 44, 49, 50, 52, 63, 66, 67, 69, 72, 73, 75, 81, 82, 82, 114, 119, 155, 156, 172, 173, 179, 189, 190, 193, 193, 202, 217, 218, 219, 221, 233, 236, 237, 242, 246, 247, 247, 254, 258, 259, 265, 279, 282, 287, 287, 297, 307, 311, 316, 316, 319, 327, 331, 332; ζ = 1/4*: 11, 11, 20, 26, 27, 41, 44, 48, 50, 52, 62, 62, 67, 69, 70, 74, 78, 81, 82, 82, 115, 119, 155, 156, 172, 173, 180, 188, 190, 190, 197, 202, 217, 217, 220, 221, 233, 236, 237, 239, 247, 247, 248, 253, 258, 258, 267, 276, 282, 285, 292, 297, 308, 311, 316, 317, 320, 325, 331, 332; ζ = 1/2: 20 (×2), 20 (×2), 36 (×2), 44 (×2), 51 (×2), 60 (×2), 68 (×2), 72 (×2), 82 (×2), 82 (×2), 117 (×2), 155 (×2), 172 (×2), 184 (×2), 190 (×2), 200 (×2), 217 (×2), 220 (×2), 236 (×2), 237 (×2), 247 (×2), 251 (×2), 257 (×2), 271 (×2), 283 (×2), 295 (×2), 310 (×2), 318 (×2), 321 (×2), 331 (×2)."], "on_the_method": {"caveats": ["Harmonic phonons with PBEsol, by frozen waves at 8 distinct wavevectors, interpolated by phonopy from a superlattice that is at least 7 Å across. The crystal was first relaxed again in that method, from 23.98 to 23.11 Å³ per atom. That method has no dispersion forces, so the low modes that move whole layers, chains or molecules are unsure."]}}, "run_times": {"this_calculation": ["PBEsol single point, 3 runs (20 atoms): from 14 s (20 k-points) to 26 s (128 k-points) on 4 vCPUs (AMD EPYC), summing to 57 s.", "PBEsol single point, 82 runs: from 14 s (20 atoms, 128 k-points) to 99 s (40 atoms, 64 k-points) on 16 vCPUs, summing to 50 min.", "PBEsol relaxation, 2 runs (20 atoms): 9 s (84 k-points, 2 steps) and 21 s (48 k-points, 9 steps) on 16 vCPUs (AMD EPYC).", "PBEsol single point with band energies (20 atoms, 60 k-points, bands at 75 k-points): 14 s on 16 vCPUs (AMD EPYC).", "PBEsol single point with band energies (20 atoms, 60 k-points, bands at 9 k-points): 21 s on 4 vCPUs (AMD EPYC).", "PBEsol DFPT permittivity and Born charges with their ground state (20 atoms, 84 k-points, further k-points of its own for the field's response): 94 s on 16 vCPUs (AMD EPYC).", "phonopy, phonon spectrum and thermal properties from given force constants (20 atoms): 3 s on 4 vCPUs (AMD EPYC).", "phonopy, phonon dispersion from given force constants (20 atoms): 1 s on 4 vCPUs (AMD EPYC).", "Together these used 14 vCPU-hours."]}}